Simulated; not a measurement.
{"material": "amorphous La₅₈Hf₄₂ oxide", "family": "amorphous high-κ oxides", "design": {"base": "Hf", "second": "La", "second_percent": 58, "third": null, "third_percent": 0, "fourth": null, "fourth_percent": 0, "nitrogen": 0}, "nominal_atomic_percent": {"Hf": 15.5, "La": 21.4, "O": 63.1}, "method": "One cell of this glass, which learned potentials quenched from the melt and DFT then relaxed. One cell's values scatter about the glass's. Springs kept the hot anions from pairing. So fast a quench leaves more disorder than a real glass has, and the composition may really crystallise or unmix. VASP then calculated the cells in r²SCAN+rVV10 at one k-point, without spin. A cell counts as relaxed if no force is over 0.15 eV/Å. A learned potential proposes how the ions follow a strain or a field, and directions in which it slides are pinned. That can leave one cell's modulus a fifth too high. The moduli are Voigt's averages, an upper bound. Neighbours are counted within 1.32 times the cation's usual distance to its three nearest anions, and their means are over the cations. The mean bond length averages each kind of bond's median. The formation energy is from the elements' crystals and molecules, whose runs had their own cutoff and k-meshes, with no correction. The electrons' responses are plain r²SCAN's. The spectrum is of independent electrons on a finer mesh, with the empty bands raised by HSE06's shift. Tauc's line is fitted where α is 30,000 to 200,000 per cm, and no gap is given where it ends well below the cells' lowest transitions. The index is at 633 nm, from ε∞ in a finite field, with that spectrum's dispersion.", "check_against_measurements": {"summary": "Against measurements on dense films and bulk glasses of oxides and oxynitrides, this method's mean error, and its root-mean-square error in a change, were: density 1% low and 5% (45 cases); Young's modulus 18% low and 21% (29 cases); index 1% high and 3% (34 cases); dielectric constant κ 3% low and 37% (76 cases); Tauc gap 13% low and 23% (31 cases, and 1 with no value). Over amorphous materials of all sorts, they were 1% high and 2% for 50 bond lengths, and 1% high and 13% for 53 coordination numbers. No formation energy or thermal conductivity was compared.", "properties": {"density": {"bar": "met", "least_change_taken_as_resolved": "12%"}, "Young's modulus": {"bar": "missed, with an error in a change of 21% (23% among films), against a bar of 11% and 64% for predicting no change", "least_change_taken_as_resolved": "26%"}, "refractive index": {"bar": "missed, with an error in a change of 4.1% among films, against a bar of 3.5% and 19% for predicting no change", "least_change_taken_as_resolved": "7%"}, "dielectric constant κ": {"bar": "missed, with an error in a change of 37% (45% among films), against a bar of 15% and 90% for predicting no change", "least_change_taken_as_resolved": "57%"}, "Tauc gap": {"bar": "missed, with an error in a change of 23%, against a bar of 9% and 39% for predicting no change", "least_change_taken_as_resolved": "26%"}, "mean bond length": {"bar": "missed, with an error in a change of 2.7% among films, against a bar of 2% and 22% for predicting no change", "least_change_taken_as_resolved": "4%"}, "mean coordination number": {"bar": "missed, with an error in a change of 13% (15% among films), against a bar of 10% and 69% for predicting no change", "least_change_taken_as_resolved": "17%"}}}, "known_limit": "In the comparison with measurements, five of nine films with much La or Zr had a calculated κ of 1.6 to 1.8 times the measured one, though two of LaLuO₃ had a third too little. So a rise in κ that comes from adding either may not be real.", "atoms_in_the_cell": {"Hf": 16, "La": 22, "O": 65}, "density_g_per_cm3": 7.231, "youngs_modulus_gpa": 89.735, "mean_coordination": 6.289, "mean_bond_length_angstrom": 2.331, "formation_energy_ev_per_atom": -3.749, "static_dielectric_constant": 20.28, "refractive_index": 2.035, "tauc_gap_ev": 5.411, "bulk_modulus_gpa": 85.64, "shear_modulus_gpa": 33.853, "electronic_dielectric_constant": 4.022, "hse06_gap_between_levels_at_gamma_ev": 4.897, "failures": [], "structure_from_the_learned_potential": {"cubic_cell_side_angstrom": 11.697, "positions_angstrom": {"Hf": [[5.748, 0.44, 9.25], [10.035, 10.817, 5.196], [1.846, 7.819, 10.803], [9.224, 5.006, 2.773], [6.123, 5.116, 2.096], [3.038, 2.31, 8.291], [0.324, 2.444, 10.485], [3.88, 10.777, 6.245], [2.953, 6.805, 2.075], [7.283, 6.28, 8.663], [2.143, 5.405, 7.634], [6.828, 3.303, 7.752], [4.46, 11.365, 3.187], [2.356, 8.012, 5.654], [11.243, 11.089, 11.176], [10.592, 5.814, 8.951]], "La": [[9.5, 0.543, 8.256], [7.053, 9.898, 6.514], [5.591, 8.148, 0.174], [5.782, 6.597, 5.319], [4.682, 4.848, 10.672], [10.038, 7.397, 5.822], [7.345, 11.393, 0.501], [3.066, 2.549, 1.697], [0.177, 9.553, 7.965], [9.687, 8.05, 11.493], [1.195, 0.989, 5.387], [8.423, 3.322, 10.975], [4.348, 8.259, 8.387], [7.37, 1.212, 4.122], [0.506, 9.414, 3.007], [10.479, 1.768, 2.713], [9.548, 3.504, 5.957], [0.988, 4.536, 4.419], [0.3, 5.297, 0.658], [4.471, 2.902, 5.137], [7.955, 8.752, 3.069], [3.063, 11.138, 11.131]], "O": [[4.952, 10.622, 7.984], [10.293, 5.412, 4.531], [11.456, 11.537, 3.832], [10.654, 10.113, 1.036], [10.946, 3.917, 2.118], [7.355, 11.692, 8.106], [9.063, 5.603, 7.531], [5.932, 10.372, 2.284], [7.047, 1.44, 10.519], [7.559, 6.112, 3.249], [3.627, 6.614, 6.701], [2.415, 7.924, 3.671], [6.293, 6.052, 0.369], [6.856, 4.37, 9.585], [3.116, 0.931, 6.755], [10.728, 4.104, 10.491], [3.572, 8.884, 10.672], [7.743, 9.025, 0.539], [4.786, 3.9, 1.1], [6.681, 7.889, 7.652], [5.534, 10.839, 10.793], [9.465, 9.702, 6.768], [10.963, 7.494, 7.968], [8.899, 3.155, 3.769], [1.256, 6.307, 5.922], [5.037, 1.565, 3.147], [2.625, 3.659, 6.534], [2.064, 5.105, 2.41], [5.431, 11.519, 5.149], [2.834, 10.928, 4.43], [2.242, 7.019, 8.989], [10.29, 1.282, 10.705], [3.793, 1.185, 9.83], [1.385, 7.895, 1.186], [9.983, 6.489, 1.519], [1.125, 1.898, 8.788], [2.424, 2.576, 3.877], [8.712, 2.758, 8.214], [1.56, 3.418, 11.685], [7.859, 4.109, 1.455], [4.519, 8.849, 5.686], [8.498, 0.914, 2.017], [8.824, 6.493, 9.997], [1.021, 9.776, 10.502], [5.208, 2.212, 8.016], [11.445, 2.697, 4.87], [11.402, 11.502, 6.774], [0.48, 8.874, 5.491], [6.954, 2.844, 5.816], [11.642, 6.862, 10.571], [2.467, 9.486, 7.169], [7.634, 7.988, 5.151], [1.007, 0.759, 11.557], [5.596, 6.867, 9.767], [10.106, 9.015, 3.887], [8.119, 10.68, 4.431], [6.31, 5.16, 7.162], [3.116, 4.194, 9.026], [9.266, 0.967, 5.677], [10.156, 10.352, 9.697], [3.273, 0.068, 1.626], [4.915, 7.03, 2.346], [3.123, 6.436, 0.036], [0.259, 4.763, 7.967], [5.124, 4.704, 3.949]]}}, "structure_relaxed_by_dft": {"cubic_cell_side_angstrom": 11.687, "positions_angstrom": {"Hf": [[5.739, 0.441, 9.23], [10.035, 10.793, 5.191], [1.855, 7.828, 10.796], [9.218, 5.006, 2.758], [6.111, 5.104, 2.094], [3.035, 2.316, 8.278], [0.339, 2.457, 10.477], [3.866, 10.769, 6.249], [2.949, 6.801, 2.079], [7.268, 6.27, 8.663], [2.137, 5.407, 7.632], [6.824, 3.294, 7.754], [4.456, 11.327, 3.194], [2.339, 8.019, 5.658], [11.245, 11.108, 11.178], [10.577, 5.81, 8.947]], "La": [[9.474, 0.535, 8.252], [7.044, 9.88, 6.492], [5.581, 8.152, 0.184], [5.77, 6.59, 5.312], [4.657, 4.85, 10.67], [10.031, 7.381, 5.824], [7.344, 11.38, 0.493], [3.051, 2.536, 1.7], [0.167, 9.549, 7.974], [9.707, 8.061, 11.474], [1.187, 0.992, 5.397], [8.432, 3.304, 10.981], [4.348, 8.246, 8.373], [7.37, 1.204, 4.119], [0.521, 9.411, 3.015], [10.465, 1.764, 2.717], [9.536, 3.511, 5.95], [1.003, 4.538, 4.435], [0.309, 5.297, 0.652], [4.47, 2.877, 5.145], [7.965, 8.718, 3.049], [3.072, 11.142, 11.123]], "O": [[4.933, 10.615, 7.988], [10.285, 5.418, 4.511], [11.454, 11.528, 3.831], [10.664, 10.123, 1.042], [10.912, 3.902, 2.074], [7.331, 0.004, 8.062], [9.057, 5.594, 7.52], [5.92, 10.331, 2.279], [7.075, 1.414, 10.479], [7.547, 6.101, 3.247], [3.613, 6.605, 6.686], [2.407, 7.902, 3.678], [6.274, 6.047, 0.375], [6.85, 4.354, 9.583], [3.131, 0.942, 6.733], [10.727, 4.11, 10.481], [3.579, 8.887, 10.66], [7.748, 9.014, 0.517], [4.799, 3.862, 1.085], [6.677, 7.88, 7.649], [5.528, 10.842, 10.783], [9.458, 9.699, 6.772], [10.964, 7.487, 7.969], [8.882, 3.155, 3.759], [1.229, 6.323, 5.933], [5.029, 1.542, 3.139], [2.613, 3.66, 6.519], [2.058, 5.098, 2.414], [5.419, 11.497, 5.141], [2.819, 10.883, 4.433], [2.243, 7.007, 8.989], [10.289, 1.298, 10.709], [3.797, 1.195, 9.819], [1.395, 7.91, 1.187], [9.981, 6.512, 1.533], [1.127, 1.888, 8.776], [2.395, 2.553, 3.871], [8.716, 2.759, 8.201], [1.601, 3.446, 11.64], [7.853, 4.111, 1.445], [4.514, 8.835, 5.694], [8.481, 0.932, 1.992], [8.82, 6.499, 9.985], [1.026, 9.79, 10.487], [5.196, 2.208, 7.995], [11.437, 2.703, 4.888], [11.378, 11.503, 6.786], [0.474, 8.902, 5.492], [6.943, 2.846, 5.811], [11.642, 6.866, 10.557], [2.462, 9.49, 7.178], [7.652, 7.959, 5.149], [1.014, 0.794, 11.582], [5.589, 6.85, 9.759], [10.107, 9.002, 3.886], [8.126, 10.659, 4.413], [6.309, 5.153, 7.156], [3.124, 4.194, 9.005], [9.264, 0.963, 5.651], [10.135, 10.344, 9.725], [3.25, 0.032, 1.641], [4.909, 7.024, 2.354], [3.107, 6.43, 0.039], [0.253, 4.752, 7.958], [5.097, 4.702, 3.946]]}}, "run_times": ["melt and quench on the learned potential PET-MAD-S 1.6, 3 runs (103 atoms): 5,199 to 12,039 s each on 4 vCPUs (Intel Xeon).", "r²SCAN+rVV10 relaxation in VASP, 6 runs (100 to 103 atoms): 554 to 1,811 s each on 16 vCPUs (AMD EPYC, Intel Xeon).", "r²SCAN response to a field in VASP, 4 runs (103 atoms): 1,911 to 3,280 s each on 16 vCPUs (AMD EPYC, Intel Xeon).", "r²SCAN+rVV10 force constants in VASP, 4 runs (103 atoms): 1,433 to 2,779 s each on 16 vCPUs (AMD EPYC, Intel Xeon).", "r²SCAN+rVV10 elastic constants in VASP, 6 runs (100 to 103 atoms): 1,703 to 3,362 s each on 16 vCPUs (AMD EPYC, Intel Xeon).", "HSE06 levels in VASP, 4 runs (103 atoms): 433 to 660 s each on 16 vCPUs (AMD EPYC, Intel Xeon).", "r²SCAN optical spectrum in VASP, 4 runs (103 atoms): 1,077 to 1,917 s each on 16 vCPUs (AMD EPYC, Intel Xeon).", "melt and quench on the learned potential PET-MAD-S 1.6 (with VASP's single points, to correct its pressure), 3 runs (100 to 103 atoms): 4,587 to 7,165 s each on 4 vCPUs (Intel Xeon)."]}